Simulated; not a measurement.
{"formula": "TlAuI2Br6", "space_group": "P-1", "property": "electric field gradients and quadrupole couplings", "method": {"name": "r²SCAN+rVV10", "program": "dft", "known_error": "These runs use's own PAW data, which differ from the ground state's."}, "notes": ["The gradients are for atoms at rest. Vzz is the tensor's principal value of largest size. A coupling is the size of eQVzz/h, for the isotope's tabulated quadrupole moment Q (Stone, IAEA, INDC(NDS)-0833, 2021). A site's number counts its element's sites in the structure's order.", "Spin–orbit coupling is left out, which can move the gradients at and beside Tl, Au and I. In our tests it moved some heavy elements' by next to nothing, and Bi's in Bi₂Se₃ by over half.", "We haven't compared a gradient at Tl with measurement, so the known error doesn't cover it.", "The remaining notes are on the crystal's structure and ground state.", "With spin–orbit coupling a gap in r²SCAN+rVV10 is usually too narrow, so it needn't be nearer the real one than the gap without."], "caution": "Some of these results are doubtful; see the notes after them.", "structure": {"cell": {"a": 5.671, "b": 7.11, "c": 9.868, "alpha": 107.18, "beta": 98.3, "gamma": 105.86}, "sites": [["Tl", "1a", 0, 0, 0], ["Au", "1g", 0, 0.5, 0.5], ["I", "2i", 0.3036, 0.7353, 0.1697], ["Br", "2i", 0.18, 0.8149, 0.4434], ["Br", "2i", 0.222, 0.3, 0.3522], ["Br", "2i", 0.3932, 0.6963, 0.9112]], "relaxed_in": "r²SCAN+rVV10", "starting_structure": "a calculated one from the Alexandria database"}, "values": {"sites": {"Tl": {"Vzz_1e21_V_per_m2": -7.08, "asymmetry": 0.18}, "Au": {"Vzz_1e21_V_per_m2": -5.04, "asymmetry": 0.39, "Vzz_axis": "towards a neighbouring Br", "isotope": "197Au", "quadrupole_coupling_size_MHz": 66.7, "highest_NQR_line_MHz": 34.2}, "I": {"Vzz_1e21_V_per_m2": 164, "asymmetry": 0.06, "isotope": "127I", "quadrupole_coupling_size_MHz": 2727, "highest_NQR_line_MHz": 817}, "Br1": {"Vzz_1e21_V_per_m2": 49.8, "asymmetry": 0.85, "isotope": "79Br", "quadrupole_coupling_size_MHz": 372, "highest_NQR_line_MHz": 207}, "Br2": {"Vzz_1e21_V_per_m2": 61.4, "asymmetry": 0.08, "isotope": "79Br", "quadrupole_coupling_size_MHz": 458, "highest_NQR_line_MHz": 229}, "Br3": {"Vzz_1e21_V_per_m2": 60.0, "asymmetry": 0.08, "isotope": "79Br", "quadrupole_coupling_size_MHz": 448, "highest_NQR_line_MHz": 224}}}, "ground_state": {"method": "r²SCAN+rVV10", "program": "dft", "energy_above_hull_meV_per_atom": 46, "magnetic_order": "none"}, "notes_on_the_results": {"notes": ["By Löwdin's projections in the DFT code, Au's d orbitals hold 9.37 electrons, and dxy + dx²−y² − (dxz + dyz)/2 − dz² is +0.25, with z along the axis of Vzz. These counts move charge from anions to cations, so they compare only between sites with like neighbours, and to about 0.03 electron. A positive imbalance makes Vzz more positive, but uneven p orbitals, which aren't counted, often outweigh it.", "The gradient at Au is less sure than the known error says. Those of linear gold(I) were 11 to 38% too small, and those of square-planar gold(III) up to 1.9 mm/s off, most of all where the measured one is near zero.", "Where the asymmetry is near 1, Vzz's sign and axis say little.", "The remaining notes are on the crystal's structure and ground state.", "In our tests on compounds of Rh, Ir, Pd, Pt or Au with oxygen or a halogen, so narrow a gap in r²SCAN+rVV10 was typically 45 to 65% narrower than HSE06's, which may itself be too wide."]}, "run_times": {"this_property": ["r²SCAN+rVV10 single point with electric field gradients (10 atoms, 120 k-points): 61 s on 4 vCPUs (Intel Xeon).", "r²SCAN+rVV10 single point (10 atoms, 120 k-points): 11 s on 16 vCPUs (Intel Xeon).", "Together these used 7.0 vCPU-minutes."]}}